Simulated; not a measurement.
{"formula": "CeFe4P12", "space_group": "Im-3", "property": "an insulator's quasiparticle gap, with spin–orbit coupling", "method": {"name": "G₀W₀ with spin–orbit coupling, starting from the crystal as relaxed in r²SCAN", "program": "dft", "run_in": "G₀W₀ with spin–orbit coupling", "as_run": ["G₀W₀ from r²SCAN, by the DFT code, on the structure that r²SCAN relaxed in the DFT code, with the screening's full dependence on frequency and without phonons. Each band edge is then moved as spin–orbit coupling moves it in r²SCAN."], "by_quantity": ["band gap, least direct gap: G₀W₀ from r²SCAN, plus r²SCAN's shift by spin–orbit coupling"], "in_general": "One step of many-body perturbation theory corrects the band edges, usually r²SCAN's. With elements beyond Ni, each then moves as spin–orbit coupling moves it in r²SCAN. Excitons and phonons are left out. On 23 heavy-atom crystals it missed measured gaps by 0.2 eV on average and 0.9 at worst, mostly too wide. Beyond those, CsF's was 0.8 too narrow. Those tests extrapolated the basis, where this calculation takes the DFT code's correction for it, and their errors needn't hold where compact d or f levels form a band edge. The DFT code calculates the quasiparticle levels, and r²SCAN's with and without the coupling. Our own scripts extrapolate the first in k-points, apply the DFT code's correction for the incomplete basis, interpolate them onto the crystal's denser bands, and add the coupling's effect.", "caveats": ["No parameter was fitted to measurement, but r²SCAN is G₀W₀'s usual start here because it came nearest to measured gaps in tests, which may have included this crystal."]}, "notes": ["G₀W₀ from r²SCAN, by the DFT code, on the structure that r²SCAN relaxed in the DFT code, with the screening's full dependence on frequency and without phonons. Each band edge is then moved as spin–orbit coupling moves it in r²SCAN."], "caution": "Some of these results are doubtful; see the notes after them.", "structure": {"cell": {"a": 7.761}, "sites": [["Ce", "2a", 0, 0, 0], ["Fe", "8c", 0.25, 0.25, 0.25], ["P", "24g", 0, 0.151, 0.3513]], "relaxed_in": "r²SCAN", "starting_structure": "a calculated one from the Materials Project"}, "values": {"band_gap_by_G₀W₀_plus_r²SCAN's_shift_by_spin–orbit_coupling_in_eV": 0.63, "least_direct_gap_by_G₀W₀_plus_r²SCAN's_shift_by_spin–orbit_coupling_in_eV": 0.63, "excess_of_the_least_direct_gap_over_the_band_gap_by_G₀W₀_plus_r²SCAN's_shift_by_spin–orbit_coupling_in_eV": 0}, "notes_on_the_results": {"notes": ["Band gap in G₀W₀, with spin–orbit coupling: 0.63 eV, direct, at Γ. Other k-points, in another valley or along a flat band, lie so near an edge in energy that whether the gap is direct is too close to tell. Taken at face value, the conduction band is about as high at a point near k = (0.44, 0, 0.27) as at Γ. Here k is in the reciprocal axes of the conventional cell. Without the coupling the band gap is 0.70 eV. The steps and the error that follow are of that gap.", "In r²SCAN, G₀W₀'s two edge states lie 0.62 eV apart. That is 0.06 eV more than r²SCAN's gap, so they aren't both r²SCAN's own band edges. With bare exact exchange in place of r²SCAN's exchange and correlation they would lie 8.1 eV apart, so screening takes back 7.4 eV. The quasiparticles' weights Z are 0.62 at the top and 0.54 at the bottom.", "Convergence: 64 k-points, with the screening and the empty bands cut off at 100 eV, give an unconverged 0.84 eV between the final edge states. Extrapolating the mesh, from 32 and 64 points, changes that by −0.01 eV. The DFT code's own correction for the incomplete basis, taken from two further runs on that finer mesh, one without it and one with it and with the program's own choice of bands and screening cutoff, changes those states' separation by −0.14 eV. The numerical error is about ±0.25 eV, mostly from the basis. That error's share from the basis isn't measured for this crystal, but is taken as 40% of the correction, and at least 0.25 eV.", "A quasiparticle's weight is so low that the one-step correction is unreliable. The compact d and f levels of Ce and Fe converge very slowly with the basis in GW, so where they form a band edge, the gap rests on the DFT code's correction for that basis, and may be off by a few tenths of an eV. If the gap lies between d levels of Fe, it is among the least sure in GW, and two starts can differ by over 0.5 eV. An empty f level of Ce may form the conduction bottom."], "on_the_method": {"caveats": ["A quasiparticle's weight is so low that the one-step correction is unreliable. The compact d and f levels of Ce and Fe converge very slowly with the basis in GW, so where they form a band edge, the gap rests on the DFT code's correction for that basis, and may be off by a few tenths of an eV.", "An empty f level of Ce may form the conduction bottom.", "The numerical error is about ±0.25 eV, mostly from the basis. That error's share from the basis isn't measured for this crystal, but is taken as 40% of the correction, and at least 0.25 eV."], "uncertainty_of_the_calculation": {"band gap": "0.25 eV"}}}, "run_times": {"this_calculation": ["G₀W₀@r²SCAN quasiparticle energies with their ground state (17 atoms, 32 k-points, 599 bands, 100 eV screening cutoff): 2.0 min on 4 vCPUs (Intel Xeon).", "G₀W₀@r²SCAN quasiparticle energies with their ground state (17 atoms, 4×4×4 k-mesh, 599 bands, 100 eV screening cutoff): 24 s on 16 vCPUs (AMD EPYC).", "G₀W₀@r²SCAN quasiparticle energies without the basis correction, with their ground state (17 atoms, 4×4×4 k-mesh, 599 bands, 100 eV screening cutoff): 36 s on 16 vCPUs (Intel Xeon).", "G₀W₀@r²SCAN quasiparticle energies with the basis correction, with their ground state (17 atoms, 4×4×4 k-mesh, 402 bands, 100 eV screening cutoff): 34 s on 16 vCPUs (Intel Xeon).", "r²SCAN+SOC single point with band energies (17 atoms, 4×4×4 k-mesh, with a search for the band edges over many further k-points): 1.7 min on 16 vCPUs (AMD EPYC).", "r²SCAN single point with band energies (17 atoms, 5×5×5 k-mesh, bands at 2 k-points): 23 s on 4 vCPUs (Intel Xeon).", "Together these used 62 vCPU-minutes."]}}